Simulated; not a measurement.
{"formula": "Cs4MnAs2S8", "space_group": "P-1", "property": "band gap", "method": {"name": "HSE06, without phonons or spin–orbit coupling", "program": "dft", "known_error": "In our tests on eight chalcogenides of divalent manganese, HSE06 missed the measured gap by 0.3 eV on average, and was about 1 eV too narrow in the one oxide."}, "notes": ["Whether the gap is direct is judged in the zone of the magnetic cell, which is twice as large as the crystal's primitive cell and folds its bands.", "Excitations within a partly filled d shell can absorb light far below this gap.", "The remaining notes are on the crystal's structure and ground state.", "r²SCAN+rVV10 can choose the wrong magnetic order, or give one to a crystal that really has none."], "values": {"band_gap_eV": 2.9, "gap_type": "indirect, but nearly direct", "least_direct_gap_eV": 2.91}, "structure": {"cell": {"a": 9.325, "b": 9.421, "c": 11.258, "alpha": 105.17, "beta": 103.27, "gamma": 92.14}, "sites": [["Cs", "2i", 0.0751, 0.4784, 0.2505], ["Cs", "2i", 0.2432, 0.0258, 0.0488], ["Cs", "2i", 0.3826, 0.3158, 0.8775], ["Cs", "2i", 0.401, 0.2596, 0.4886], ["Mn", "2i", 0.1493, 0.8637, 0.5718], ["As", "2i", 0.0461, 0.8886, 0.2741], ["As", "2i", 0.3607, 0.6929, 0.756], ["S", "2i", 0.0074, 0.2561, 0.9143], ["S", "2i", 0.0198, 0.1163, 0.273], ["S", "2i", 0.0961, 0.1649, 0.6098], ["S", "2i", 0.1963, 0.5947, 0.577], ["S", "2i", 0.2655, 0.8683, 0.3837], ["S", "2i", 0.2775, 0.6729, 0.9135], ["S", "2i", 0.3931, 0.9236, 0.7494], ["S", "2i", 0.4345, 0.4097, 0.2363]], "relaxed_in": "r²SCAN+rVV10", "starting_structure": "a measured one from the Crystallography Open Database"}, "ground_state": {"method": "r²SCAN+rVV10", "program": "dft", "energy_above_hull_meV_per_atom": 5, "band_gap_eV": 1.83, "magnetic_order": "antiferromagnetic"}, "run_times": {"this_property": ["HSE06 single point with band energies (60 atoms, 4 k-points, bands at 2 k-points, spin-polarised): 4.0 min on 32 vCPUs (AMD EPYC)."]}}